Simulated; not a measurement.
{"formula": "Ca2RhGa3", "space_group": "R-3m", "property": "orbital make-up of the electronic states", "method": {"name": "r²SCAN, with Löwdin's projections of the states", "program": "our DFT code", "known_error": "In our tests on 61 crystals, our DFT code and VASP agreed within 0.05 eV on a centre and 1 point on a share nine times in ten, but another choice of orbitals often changes a share by 10 to 60% of itself, and typically moves a centre by 0.1 eV, or by 0.3 for an early metal's d and 0.7 for a metal's p."}, "notes": ["Our DFT code projects the states on free atoms' orbitals, made orthogonal by Löwdin's method, and our own script averages over energy, so counts and shares are approximate.", "A shell's centre is the mean energy of the middle 80% of its filled states, over all its element's atoms, and its marks are the means around their 10% and 90% points. Its count includes its share of the bonds, so a formally empty shell has one too.", "Energies are from the Fermi level, and states are counted down to −12 eV, or −17 for Ga 4s and Ga 4p. A shell may have gaps between its marks, so its centre is a mean and needn't be a level. Weight in a distant band can pull a mark far out, and the centre too.", "Densities of states are of both spins, and are converged to about 5%, except beside narrow peaks and in dips. Those at the Fermi level are averaged over about 0.1 eV, so beside a steep edge they take in its tail.", "The rest of the states lies in shells that aren't named, such as most elements' outer s, or in no orbital, as between the atoms. Most metals' empty p shells aren't projected on, so their neighbours' counts and shares take in part of that weight.", "The empty d shell of Ca is projected on for the shares, and not for the counts.", "The d shell of Ca is wide enough to take in part of the neighbours' states, so its weight at the Fermi level can be too high."], "structure": {"cell": {"a": 5.451, "c": 13.22}, "sites": [["Ca", "6c", 0, 0, 0.373], ["Rh", "3a", 0, 0, 0], ["Ga", "9d", 0.5, 0, 0.5]], "relaxed_in": "r²SCAN", "starting_structure": "a calculated one from the Alexandria database"}, "values": {"filled_shells": {"Rh 4d": {"electrons_per_atom": 8.5, "centre_eV": -2.26, "lower_mark_eV": -3.7, "upper_mark_eV": -0.9}, "Ga 4s": {"electrons_per_atom": 1.2, "centre_eV": -6.49, "lower_mark_eV": -9.2, "upper_mark_eV": -2.5}, "Ga 4p": {"electrons_per_atom": 2.6, "centre_eV": -2.82, "lower_mark_eV": -7.2, "upper_mark_eV": -0.5}}, "states_at_the_fermi_level_per_eV_per_atom": 0.4, "mean_states_per_eV_per_atom_in_ranges_from_the_fermi_level": {"−1.5 to 0 eV": 0.53, "−0.3 to 0 eV": 0.46, "0 to 0.3 eV": 0.4, "0 to 1.5 eV": 0.4}, "shares_at_the_fermi_level_percent": {"Ga 4p": 44, "Ca 3d": 24, "Rh 4d": 21, "Ga 4s": 5, "the rest": 6}, "states_at_the_fermi_level_per_eV_per_atom_of_its_element": {"Ca 3d": 0.28, "Rh 4d": 0.51, "Ga 4s": 0.039, "Ga 4p": 0.35}}, "ground_state": {"method": "r²SCAN", "program": "our DFT code", "energy_above_hull_meV_per_atom": 64, "magnetic_order": "none"}, "notes_on_the_results": {"notes": ["Within 1.5 eV of the Fermi level the density of states, per eV and atom and averaged over about 0.1 eV, is highest (0.74) at −0.75 eV. Within 1.5 eV of the Fermi level it is lowest (0.38) at +1.25 eV.", "The remaining notes are on the crystal's structure and ground state.", "Another structure of this formula, one from Alexandria in space group P6_3/mmc, lies 63 meV per atom below the crystal."]}, "run_times": {"this_property": ["Our DFT code, r²SCAN single point with density of states, 2 runs (6 atoms, 8×8×8 k-mesh, 15×15×15 k-mesh for the density of states): 11 to 14 s each on 16 vCPUs (AMD EPYC).", "Of these, the runs added for the analysis of the shells (methods run: r²SCAN) used 2.9 vCPU-minutes.", "Of these, the runs added for the analysis of the Fermi level (methods run: r²SCAN) used 3.7 vCPU-minutes.", "A calculation may also rest on runs that weren't added for it."]}}